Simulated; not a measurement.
{"layers_of": "(CH3)3CN", "formula": "C4H9N", "series": "Only the coverage changes.", "face": "hexagonal MoSi₂(10-11)", "about": "Part of a network of reactions for the thermal atomic layer deposition of MoSi2 on itself. The slab was cut from the crystal at rev-vdW-DF2's lattice (a = 4.612, c = 6.600 Å), and is 6.8 Å thick, with its lowest 45% of atoms held and Si outermost. In rev-vdW-DF2 it had the lowest surface energy, by only 0.7%, of 24 endings of 6 low-index faces that aren't polar, each in its smallest cell, at chemical potentials midway between those of the film's equilibria with its two neighbouring solids. In rev-vdW-DF2's tests of this slab with Cl, CO and an adatom, a finer k-mesh than the energies' moved an energy of adsorption by up to 0.02 eV (1.5%), a wider cell (where the site was the same) by 0.02 eV (1.3%), and more held layers by 0.03 eV (2.0%), where the percentages are of those energies' mean size. The solid MoSi2 of a cycle's reactions is the usual form, against which this one's static energy is +0.028 eV an atom in rev-vdW-DF2. The film is taken to be this form of the crystal, though it may grow in another, or be amorphous.", "method": "Plane-wave PAW DFT in our DFT code. rev-vdW-DF2 made the structures and vibrations, from starts that learned potentials proposed, and r²SCAN+rVV10, optB88-vdW and RPBE are single points on those structures. optB88-vdW is close kin to rev-vdW-DF2, so their agreement shows little. RPBE has no dispersion, so it binds large fragments too weakly, to the slab and to each other. A star marks what is adsorbed. Energies are electronic, with no zero-point energy unless they say so. PET-MAD ran with D3 dispersion. The slab is Mo18Si42, with its lowest 27 atoms held, in a cell of 1.07 nm² by 25 Å, with a dipole correction. Its k-mesh is 2×2 shifted for structures and 3×3 for energies, which are extrapolated from a Gaussian smearing of 0.2 eV. Each energy had a search for lower electronic states. rev-vdW-DF2's also tested for a magnet, and the other methods have spin only where it found one. Each layer is the lowest that was found with every copy whole and touching the slab, and with no atom of the slab over about 1.8 Å from its site. It has to repeat with the cell, so an order that doesn't fit is missed. Copies may not come within bonding distance, of about 1.25 single bonds, except by metal, Si or B atoms, or as bare P. Nothing here tests a layer against breaking up, or against a compound of the film. The cell holds only a few copies, and some counts can't pack evenly in it. So where the binding jumps, and by how much, depends on the cell as well as on the ligand. ", "known_errors": ["Against 9 binding energies of H, O and small molecules on Ru, Rh and Ir, derived from measurements, the mean absolute error was 0.33 eV (29% of the mean size) in rev-vdW-DF2, 0.49 (43%) in r²SCAN+rVV10, 0.33 (29%) in optB88-vdW and 0.29 (25%) in RPBE. In rev-vdW-DF2, all of them were too strong. RPBE's error is mostly that of NH₃ and two alkanes, which it binds too weakly or not at all. In rev-vdW-DF2, 7 differences between them of over 0.2 eV (0.61 on average) were 25% off, and 100% had the right sign. So rev-vdW-DF2 missed our pass mark (0.2 eV and 25%, with differences under 50% off and 85% right in sign). Trends between faces are barely tested. No measured case had a halogen, a precursor or a large ligand, or was on Mo or a compound.", "Against the 7 densest layers seen in vacuum on Ru and Rh, the mean absolute error was 0.10 of a layer (17% of the mean size) in rev-vdW-DF2, 0.14 (23%) in r²SCAN+rVV10, 0.10 (17%) in optB88-vdW and 0.08 (14%) in RPBE. Ours end where one more molecule binds by under 30 kT, partly at assumed temperatures, and Cl's and Br's were 56% and 31% too dense in rev-vdW-DF2, though slow sticking may limit the measured ones. Against 2 measured falls of binding with coverage on Ru, the mean absolute error was 0.18 eV (41% of the mean size) in rev-vdW-DF2, 0.15 (34%) in r²SCAN+rVV10, 0.18 (40%) in optB88-vdW and 0.07 (16%) in RPBE. So rev-vdW-DF2 met our pass mark (20% in the layers, and 0.2 eV and 50% in the falls). No measured case was of a large ligand, or on Mo or a compound.", "For 42 random fragments and faces, a search twice as long from another seed differed by 0.010 eV a copy on average over 216 counts (4% of their mean change with coverage), and 0.24 at worst, where no atom of the slab had moved by over 0.8 Å. Where one had, it was 0.037 eV a copy on average over 69 counts (11% of their mean change with coverage), and 0.23 at worst.", "In 54 random cases with no spin in the narrower cells, VASP's r²SCAN+rVV10 gave the changes in a copy's mean energy with coverage within 0.011 eV of this program's on average (2.4% of their mean size), and 0.05 eV at worst."], "search": "At each count the learned potential PET-MAD began 48 to 96 relaxations, of ordered and random arrangements and of changes to the lowest. Another learned potential also ranked the lowest, with short anneals. DFT relaxed up to 5 of each count, and a lower one may exist.", "reaction": "4 CH4(g) + NH3(g) → (CH3)3CN* + 5 H2(g)", "how_to_read": "A further copy's energy is the mean for those added since the row before. Structures have z from the clean slab's highest atom, and leave out H. Distances between copies leave out H.", "clean_face_in_rev-vdW-DF2": {"sides_Å": [[10.36, 0.0], [-1.12, 10.3]], "repeats_of_its_smallest_cell": 3, "work_function_eV": 5.07, "highest_atoms_Å": "Si 7.35 4.27 -2.24; Si 4.27 0.84 -2.24; Si 0.07 7.71 -2.24; Mo 5.42 5.99 -2.35; Mo 2.34 2.56 -2.35; Mo 8.50 9.43 -2.35; Mo 9.78 3.63 -1.65; Mo 6.70 0.19 -1.65; Mo 2.50 7.06 -1.65; Mo 5.26 3.06 -1.21; Mo 1.06 9.92 -1.21; Mo 8.34 6.49 -1.21; Si 0.32 1.28 -1.00; Si 6.47 8.15 -1.00; Si 3.40 4.71 -1.00; Si 7.66 2.41 -0.60; Si 3.46 9.27 -0.60; Si 0.38 5.84 -0.60; Si 1.50 3.45 0.00; Si 8.78 0.02 0.00; Si 4.57 6.89 0.00; Si 6.31 5.17 0.00; Si 3.23 1.74 0.00; Si 9.38 8.61 0.00"}, "layers": [{"copies": 1, "per_nm²": 0.9, "each_further_copy_eV": {"rev-vdW-DF2": 1.69, "r²SCAN+rVV10": 2.06, "optB88-vdW": 1.57, "RPBE": 3.57, "range": "2.00 eV, 90% of their mean size (0.49 eV without RPBE)", "signs": "agree"}, "in_rev-vdW-DF2": {"copies_by_their_bonds": {"N to 1 Mo and 2 Si": 1}, "bonds_to_the_slab_Å": {"N–Mo": "2.27", "N–Si": "1.85 to 1.87"}, "mean_bader_charge_e": -1.38, "work_function_eV": 4.45, "largest_move_of_a_slab_atom_Å": 0.26, "structure_Å": "C 4.55 0.30 2.75; C 3.29 -0.23 2.06; C 2.05 0.47 2.62; C 3.17 -1.73 2.29; N 3.44 0.08 0.57"}}, {"copies": 2, "per_nm²": 1.9, "each_further_copy_eV": {"rev-vdW-DF2": 1.83, "r²SCAN+rVV10": 2.11, "optB88-vdW": 1.7, "RPBE": 3.56, "range": "1.86 eV, 81% of their mean size (0.41 eV without RPBE)", "signs": "agree"}, "mean_of_all_copies_eV": {"rev-vdW-DF2": 1.76, "r²SCAN+rVV10": 2.08, "optB88-vdW": 1.64, "RPBE": 3.56}, "in_rev-vdW-DF2": {"copies_by_their_bonds": {"N to 2 Si": 1, "N to 1 Mo and 2 Si": 1}, "bonds_to_the_slab_Å": {"N–Mo": "2.28", "N–Si": "1.74 to 1.88"}, "to_the_nearest_other_copy_Å": "3.86", "mean_bader_charge_e": -1.43, "work_function_eV": 4.02, "largest_move_of_a_slab_atom_Å": 0.27, "structure_Å": "C 0.76 1.92 3.05; C 2.14 2.41 2.62; C 3.20 1.39 3.06; C 2.46 3.78 3.24; N 2.17 2.53 1.15; C -1.11 5.21 2.31; C -0.96 6.71 2.06; C 0.31 7.23 2.76; C -2.19 7.42 2.61; N -0.78 6.98 0.58"}}, {"copies": 3, "per_nm²": 2.8, "each_further_copy_eV": {"rev-vdW-DF2": 2.26, "r²SCAN+rVV10": 2.51, "optB88-vdW": 2.11, "RPBE": 4.5, "range": "2.39 eV, 84% of their mean size (0.40 eV without RPBE)", "signs": "agree"}, "mean_of_all_copies_eV": {"rev-vdW-DF2": 1.93, "r²SCAN+rVV10": 2.22, "optB88-vdW": 1.79, "RPBE": 3.87}, "in_rev-vdW-DF2": {"copies_by_their_bonds": {"N to 2 Si": 2, "N to 1 Mo and 2 Si": 1}, "bonds_to_the_slab_Å": {"N–Mo": "2.29", "N–Si": "1.73 to 1.88"}, "to_the_nearest_other_copy_Å": "3.43 to 3.48", "mean_bader_charge_e": -1.44, "work_function_eV": 3.77, "largest_move_of_a_slab_atom_Å": 0.26, "structure_Å": "C 10.65 7.17 2.80; C 9.38 6.75 2.05; C 8.20 7.57 2.57; C 9.14 5.26 2.29; N 9.59 6.99 0.57; C 1.07 2.95 3.37; C 2.00 2.00 2.61; C 1.37 0.61 2.66; C 3.38 1.91 3.28; N 2.15 2.44 1.20; C 5.76 5.13 3.35; C 4.80 6.02 2.56; C 3.42 5.38 2.56; C 4.69 7.42 3.20; N 5.24 6.16 1.16"}}, {"copies": 4, "per_nm²": 3.7, "each_further_copy_eV": {"rev-vdW-DF2": 2.73, "r²SCAN+rVV10": 3.01, "optB88-vdW": 2.56, "RPBE": 5.38, "range": "2.82 eV, 82% of their mean size (0.45 eV without RPBE)", "signs": "agree"}, "mean_of_all_copies_eV": {"rev-vdW-DF2": 2.13, "r²SCAN+rVV10": 2.42, "optB88-vdW": 1.98, "RPBE": 4.25}, "in_rev-vdW-DF2": {"copies_by_their_bonds": {"N to 2 Si": 2, "N to 1 Mo and 2 Si": 2}, "bonds_to_the_slab_Å": {"N–Mo": "2.32 to 2.44", "N–Si": "1.73 to 1.87"}, "to_the_nearest_other_copy_Å": "3.14 to 3.46", "mean_bader_charge_e": -1.45, "work_function_eV": 3.47, "largest_move_of_a_slab_atom_Å": 0.34, "structure_Å": "C 0.61 1.45 2.47; C 1.66 2.53 2.57; C 1.02 3.79 3.16; C 2.76 2.07 3.54; N 2.19 2.78 1.21; C 7.19 9.75 3.37; C 8.13 8.80 2.62; C 7.52 7.40 2.59; C 9.46 8.64 3.39; N 8.34 9.29 1.23; C 2.02 6.66 2.16; C 2.99 7.81 1.95; C 4.18 7.61 2.90; C 2.35 9.14 2.33; N 3.49 7.82 0.52; C 7.86 3.39 2.69; C 6.48 3.20 2.07; C 5.51 4.18 2.73; C 5.99 1.77 2.29; N 6.59 3.48 0.59"}}, {"copies": 5, "per_nm²": 4.7, "mean_of_all_copies_eV": {"rev-vdW-DF2": 2.87, "r²SCAN+rVV10": 3.22, "optB88-vdW": 2.68, "RPBE": 5.08}, "in_rev-vdW-DF2": {"copies_by_their_bonds": {"N to 1 Mo and 2 Si": 3, "N to 1 Si": 1, "N to 2 Si": 1}, "bonds_to_the_slab_Å": {"N–Mo": "2.31 to 2.50", "N–Si": "1.61 to 1.89"}, "to_the_nearest_other_copy_Å": "3.03 to 3.24", "mean_bader_charge_e": -1.39, "work_function_eV": 3.58, "largest_move_of_a_slab_atom_Å": 1.6, "structure_Å": "C 6.96 0.08 4.98; C 8.36 -0.41 4.58; C 9.40 0.47 5.30; C 8.51 -1.84 5.16; N 8.58 -0.40 3.15; C 2.42 1.12 3.12; C 1.78 2.40 2.60; C 2.02 3.50 3.66; C 0.30 2.13 2.48; N 2.26 2.73 1.22; C 7.45 3.18 2.97; C 6.25 3.00 2.06; C 5.14 3.89 2.58; C 5.81 1.55 2.13; N 6.59 3.39 0.64; C 4.83 7.74 2.67; C 3.55 7.70 1.85; C 2.72 8.89 2.27; C 2.85 6.39 2.13; N 3.84 7.79 0.37; C -2.42 6.69 2.50; C -0.98 6.64 2.06; C -0.51 5.21 2.23; C -0.18 7.56 2.99; N -0.77 7.01 0.61"}}, {"copies": 6, "per_nm²": 5.6, "mean_of_all_copies_eV": {"rev-vdW-DF2": 3.87, "r²SCAN+rVV10": 4.12, "optB88-vdW": 3.74, "RPBE": 6.41}, "in_rev-vdW-DF2": {"copies_by_their_bonds": {"N to 2 Si": 3, "N to 1 Mo and 2 Si": 2, "C to 1 Mo; H to 1 Mo; N to 1 Mo and 2 Si": 1}, "bonds_to_the_slab_Å": {"C–Mo": "2.46", "H–Mo": "1.99", "N–Mo": "2.43 to 2.62", "N–Si": "1.75 to 1.92"}, "to_the_nearest_other_copy_Å": "2.69 to 2.86", "mean_bader_charge_e": -1.49, "work_function_eV": 2.99, "largest_move_of_a_slab_atom_Å": 1.12, "structure_Å": "C -0.64 5.59 2.58; C -0.82 4.65 1.39; C -2.08 5.22 0.78; C -1.08 3.26 1.90; N 0.26 4.56 0.37; C 7.73 1.38 3.25; C 7.03 0.88 1.95; C 5.78 1.69 1.95; C 6.64 -0.55 2.15; N 7.72 0.97 0.61; C 3.62 7.52 2.99; C 2.81 7.89 1.75; C 2.24 9.26 2.01; C 1.80 6.79 1.71; N 3.56 7.86 0.45; C -0.26 8.41 3.50; C -1.28 9.40 2.96; C -0.59 10.73 2.91; C -2.31 9.42 4.16; N -1.76 9.14 1.51; C 6.61 4.40 3.43; C 5.99 5.78 3.17; C 7.00 6.90 3.24; C 5.21 6.00 4.53; N 5.40 5.83 1.70; C 3.22 1.63 3.74; C 2.62 2.73 2.82; C 3.62 3.84 2.72; C 1.47 3.34 3.61; N 2.25 2.38 1.38"}}], "denser_layers": "The search stopped once further copies bound over 3.5 eV more weakly than a lone one on PET-MAD. Beyond 4 in the cell further copies bind over 3.5 eV more weakly than a lone one in rev-vdW-DF2, so those rows are forced packings. A real layer may saturate well before that, or take up more by rebuilding the face further.", "whether_the_methods_agree_on_further_copies": {"margin_eV": 0.05, "on_each_member's_sign": {"agree": 4, "disagree": 0}, "on_each_pair's_order": {"agree": 5, "disagree": 0, "too_close_to_tell": 1}}, "doubts": ["Some of these results are doubtful; see the notes after them."], "notes_on_the_results": {"doubts": ["With 5, 6 in the cell, atoms of the slab move by up to 1.6 Å, which the listed structures don't show. So those energies include a lifting of atoms or a rebuilding of the face, which wasn't searched for itself. They can lie several eV a cell above the lowest, so no further copy's energy is listed between such a row and the next."]}, "run_times": ["a search for a fragment's layers with the learned potential PET-MAD (144 atoms): 2,316 s on 16 vCPUs (AMD EPYC).", "anneals by molecular dynamics, and relaxations with a learned potential, and not DFT, 6 runs (74 to 144 atoms): 126 to 168 s each on one shared H100.", "relaxations with a learned potential, and not DFT, 6 runs (74 to 144 atoms): 1 to 2 s each on one shared H100.", "rev-vdW-DF2 relaxation of a slab in our DFT code, 26 runs (60 to 144 atoms): 35 to 555 s each on 16 vCPUs (AMD EPYC, Intel Xeon).", "rev-vdW-DF2 single point on a slab in our DFT code, with a search for lower electronic states, 8 runs (60 to 144 atoms): 21 to 789 s each on 16 vCPUs (AMD EPYC, Intel Xeon).", "r²SCAN+rVV10 single point on a slab in our DFT code, with a search for lower electronic states, 7 runs (60 to 144 atoms): 68 to 106 s each on 16 vCPUs (AMD EPYC, Intel Xeon).", "optB88-vdW single point on a slab in our DFT code, with a search for lower electronic states, 7 runs (60 to 144 atoms): 38 to 102 s each on 16 vCPUs (Intel Xeon).", "RPBE single point on a slab in our DFT code, with a search for lower electronic states, 7 runs (60 to 144 atoms): 19 to 54 s each on 16 vCPUs (AMD EPYC, Intel Xeon)."]}